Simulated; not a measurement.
{"formula": "Dy3CoAlS7", "space_group": "P6_3", "property": "orbital make-up of the electronic states", "method": {"name": "r²SCAN, with Löwdin's projections of the states", "program": "our DFT code", "known_error": "In our tests on 61 crystals, our DFT code and VASP agreed within 0.05 eV on a centre and 1 point on a share nine times in ten, but another choice of orbitals often changes a share by 10 to 60% of itself, and typically moves a centre by 0.1 eV, or by 0.3 for an early metal's d and 0.7 for a metal's p."}, "notes": ["Our DFT code projects the states on free atoms' orbitals, made orthogonal by Löwdin's method, and our own script averages over energy, so counts and shares are approximate.", "A shell's centre is the mean energy of the middle 80% of its filled states, over all its element's atoms, and its marks are the means around their 10% and 90% points. Its count includes its share of the bonds, so a formally empty shell has one too.", "Energies are from the valence-band top, and states are counted down to −12 eV, or −17 for Dy 5d, Al 3p and S 3p. A shell may have gaps between its marks, so its centre is a mean and needn't be a level. Weight in a distant band can pull a mark far out, and the centre too.", "The shares of the highest filled and the lowest empty state are means over any states that are degenerate with them. Those within 0.3 eV can differ, since a flatter band nearby can outweigh that state.", "The rest of the states lies in shells that aren't named, such as most elements' outer s, or in no orbital, as between the atoms. Most metals' empty p shells aren't projected on, so their neighbours' counts and shares take in part of that weight.", "The d shell of Dy is wide enough to take in part of the neighbours' states, so its weight in the filled states can be too high.", "The remaining notes are on the crystal's structure and ground state.", "Dy is calculated as trivalent, with its 4f electrons held in the core, so their moment and levels are left out. Its PAW file is pslibrary's, regenerated with an added f projector that was set by agreement with VASP.", "r²SCAN can choose the wrong magnetic order, or give one to a crystal that really has none."], "caution": "The crystal's structure or ground state is in some doubt; see the notes after the results.", "structure": {"cell": {"a": 9.568, "c": 6.14}, "sites": [["Dy", "6c", 0.1558, 0.3776, 0], ["Co", "2a", 0, 0, 0.3279], ["Al", "2b", "1/3", "2/3", 0.4256], ["S", "2b", "1/3", "2/3", 0.7885], ["S", "6c", 0.0902, 0.5683, 0.2709], ["S", "6c", 0.1026, 0.2358, 0.5924]], "relaxed_in": "r²SCAN", "starting_structure": "a calculated one from the Materials Project"}, "values": {"filled_shells": {"Dy 5d": {"electrons_per_atom": 1.8, "centre_eV": null, "lower_mark_eV": null, "upper_mark_eV": -1.4}, "Co 3d": {"electrons_per_atom": 7.4, "centre_eV": -2.5, "lower_mark_eV": -4.6, "upper_mark_eV": -0.4}, "Al 3p": {"electrons_per_atom": 1.6, "centre_eV": null, "lower_mark_eV": null, "upper_mark_eV": -2.1}, "S 3p": {"electrons_per_atom": 4.8, "centre_eV": -2.68, "lower_mark_eV": -4.7, "upper_mark_eV": -1.0}}, "shares_within_0.3_eV_of_the_valence_band_top_percent": {"S 3p": 62, "Co 3d": 30, "Dy 5d": 4, "the rest": 3}, "shares_within_0.3_eV_of_the_conduction_band_bottom_percent": {"Co 3d": 80, "S 3p": 12, "Dy 5d": 4, "the rest": 3}, "shares_of_the_highest_filled_state_percent": {"S 3p": 67, "Co 3d": 24, "Dy 5d": 5, "the rest": 4}, "shares_of_the_lowest_empty_state_percent": {"Co 3d": 81, "S 3p": 11, "Dy 5d": 4, "the rest": 4}}, "ground_state": {"method": "r²SCAN", "program": "our DFT code", "energy_above_hull_meV_per_atom": 27, "magnetic_order_without_4f_moments": "antiferromagnetic", "kind_of_order_is_decided_in_this_method": false}, "notes_on_the_results": {"notes": ["Part of Dy 5d lies far down, among the s bands, which pull its lower mark down to −12.4 eV, and can pull its centre too, which comes out at −4.03 eV, so neither is given as a value.", "Part of Al 3p lies far down, among the s bands, which pull its lower mark down to −12.6 eV, and can pull its centre too, which comes out at −7.00 eV, so neither is given as a value.", "The remaining notes are on the crystal's structure and ground state.", "In its magnetic order, a distortion shifts atoms by up to 0.02 Å, which is averaged out in the structure that is given.", "Without a U, the gap in r²SCAN of a compound with moments on an open d shell can be several times too narrow."]}, "run_times": {"this_property": ["Our DFT code, r²SCAN single point with density of states (48 atoms, 45 k-points, 216-point k-mesh for the density of states, spin-polarised): 18 min on 16 vCPUs (AMD EPYC)."]}}